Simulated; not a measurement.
{"formula": "Ca2Ru2B2C", "space_group": "C2/m", "property": "plasma frequency and Fermi velocity", "method": {"name": "r²SCAN", "program": "The DFT code and BoltzTraP2 26.3.1", "known_error": "In our tests on 28 metals, its plasma frequencies missed the measured ones by 13% in the median and were mostly too high, most of all in the magnets Fe and FeSn, at 1.7 and 2.6 times the measured."}, "notes": ["BoltzTraP2 interpolated the bands from 3572 irreducible k-points. The sums over the Fermi surface are at 300 K, without spin–orbit coupling. The plasma frequency is Drude's, unscreened. All electrons are taken to have one mean free path λ, which isn't calculated. Correlations that make electrons heavier are left out."], "structure": {"cell": {"a": 10.8, "b": 3.752, "c": 6.76, "beta": 126.65}, "sites": [["Ca", "4i", 0.4322, 0, 0.6784], ["Ru", "4i", 0.1994, 0, 0.0882], ["B", "4i", 0.2039, 0, 0.7781], ["C", "2a", 0, 0, 0]], "relaxed_in": "r²SCAN", "starting_structure": "a calculated one from the Alexandria database"}, "values": {"plasma_frequency_eV": 3.15, "rms_fermi_velocity_1e5_m_per_s": 3.14, "resistivity_times_mean_free_path_1e-16_ohm_m2": 18.7, "lowest_plasma_frequency_eV": 1.64, "highest_plasma_frequency_eV": 3.73, "resistivity_times_mean_free_path_along_best_axis_1e-16_ohm_m2": 13.6, "resistivity_times_mean_free_path_along_worst_axis_1e-16_ohm_m2": 47.5}, "ground_state": {"method": "r²SCAN", "program": "dft", "energy_above_hull_meV_per_atom": 36, "magnetic_order": "none"}, "notes_on_the_results": {"notes": ["The plasma frequency is 3.73 eV at 5° from a, 3.63 along b and 1.64 at 5° from the normal to the ab plane, with a root mean square of 3.15. On their own k-mesh, these sums have 0.61 states per eV and atom at the Fermi level.", "The resistivity times λ is 13.6 × 10⁻¹⁶ Ω m² at 6° from a, 15.3 along b and 47.5 at 6° from the normal to the ab plane, with a harmonic mean of 18.7."]}, "run_times": {"this_property": ["r²SCAN single point with band energies, 8 runs (7 atoms, 432 k-points): from 7 s (bands at 186 k-points) to 16 s (bands at 1,786 k-points) on 16 vCPUs (AMD EPYC), summing to 94 s.", "BoltzTraP2, band interpolation and Boltzmann transport, 3 runs (7 atoms, 3 bands): from 3 s (186 irreducible k-points) to 9 s (1,363 irreducible k-points) on 4 vCPUs (AMD EPYC), summing to 16 s.", "BoltzTraP2, band interpolation and Boltzmann transport (7 atoms, 3 bands, 3,572 irreducible k-points): 35 s on 32 vCPUs (AMD EPYC).", "Together these used 45 vCPU-minutes."]}}